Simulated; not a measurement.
{"formula": "Nd3O3(PO4)", "space_group": "C2/m", "property": "electric field gradients and quadrupole couplings", "method": {"name": "r²SCAN", "program": "our DFT code", "known_error": "In our tests on 74 crystals, 83 quadrupole couplings of various elements lay typically 10% from the measured ones, and within 25% four times in five, though small ones can be far off."}, "notes": ["The gradients are for atoms at rest. Vzz is the tensor's principal value of largest size. A coupling is the size of eQVzz/h, for the isotope's tabulated quadrupole moment Q (Stone, IAEA, INDC(NDS)-0833, 2021). A site's number counts its element's sites in the structure's order.", "Any hyperfine field from the 4f moments of Nd is left out.", "The remaining notes are on the crystal's structure and ground state.", "Nd is calculated as trivalent, with its 4f electrons held in the core, so their moment and levels are left out. Its PAW file is pslibrary's, regenerated with an added f projector that was set by agreement with VASP.", "The gap in r²SCAN is usually too narrow, but the 4f levels that are left out, above all Pr's and Tb's, can really lie inside a wide gap, and make the real one narrower still."], "values": {"sites": {"Nd1": {"Vzz_1e21_V_per_m2": null}, "Nd2": {"Vzz_1e21_V_per_m2": null}, "Nd3": {"Vzz_1e21_V_per_m2": null}, "Nd4": {"Vzz_1e21_V_per_m2": null}, "Nd5": {"Vzz_1e21_V_per_m2": null}, "P1": {"Vzz_1e21_V_per_m2": 0.78, "asymmetry": 0.38}, "P2": {"Vzz_1e21_V_per_m2": 1.73, "asymmetry": 0.45}, "P3": {"Vzz_1e21_V_per_m2": 1.31, "asymmetry": 0.3}, "O1": {"Vzz_1e21_V_per_m2": 0.55, "asymmetry": 0.67, "Vzz_axis": "along b", "isotope": "17O", "quadrupole_coupling_size_MHz": 0.339, "highest_NQR_line_MHz": 0.095}, "O2": {"Vzz_1e21_V_per_m2": 8.46, "asymmetry": 0.38, "Vzz_axis": "towards a neighbouring P", "isotope": "17O", "quadrupole_coupling_size_MHz": 5.24, "highest_NQR_line_MHz": 1.53}, "O3": {"Vzz_1e21_V_per_m2": 7.71, "asymmetry": 0.05, "Vzz_axis": "towards a neighbouring P", "isotope": "17O", "quadrupole_coupling_size_MHz": 4.78, "highest_NQR_line_MHz": 1.43}, "O4": {"Vzz_1e21_V_per_m2": 7.7, "asymmetry": 0.09, "Vzz_axis": "towards a neighbouring P", "isotope": "17O", "quadrupole_coupling_size_MHz": 4.76, "highest_NQR_line_MHz": 1.43}, "O5": {"Vzz_1e21_V_per_m2": 8.69, "asymmetry": 0.36, "Vzz_axis": "towards a neighbouring P", "isotope": "17O", "quadrupole_coupling_size_MHz": 5.38, "highest_NQR_line_MHz": 1.58}, "O6": {"Vzz_1e21_V_per_m2": 8.03, "asymmetry": 0.06, "Vzz_axis": "towards a neighbouring P", "isotope": "17O", "quadrupole_coupling_size_MHz": 4.97, "highest_NQR_line_MHz": 1.49}, "O7": {"Vzz_1e21_V_per_m2": 8.28, "asymmetry": 0.17, "Vzz_axis": "towards a neighbouring P", "isotope": "17O", "quadrupole_coupling_size_MHz": 5.12, "highest_NQR_line_MHz": 1.53}, "O8": {"Vzz_1e21_V_per_m2": -1.27, "asymmetry": 0.65, "Vzz_axis": "at 40° to its shortest bond (to Nd)", "isotope": "17O", "quadrupole_coupling_size_MHz": 0.786, "highest_NQR_line_MHz": 0.22}, "O9": {"Vzz_1e21_V_per_m2": 8.41, "asymmetry": 0.26, "Vzz_axis": "towards a neighbouring P", "isotope": "17O", "quadrupole_coupling_size_MHz": 5.2, "highest_NQR_line_MHz": 1.54}, "O10": {"Vzz_1e21_V_per_m2": 7.98, "asymmetry": 0.26, "Vzz_axis": "towards a neighbouring P", "isotope": "17O", "quadrupole_coupling_size_MHz": 4.94, "highest_NQR_line_MHz": 1.46}, "O11": {"Vzz_1e21_V_per_m2": 8.07, "asymmetry": 0.23, "Vzz_axis": "towards a neighbouring P", "isotope": "17O", "quadrupole_coupling_size_MHz": 5.0, "highest_NQR_line_MHz": 1.48}, "O12": {"Vzz_1e21_V_per_m2": 0.87, "asymmetry": 0.56, "Vzz_axis": "at 73° to its shortest bond (to Nd)", "isotope": "17O", "quadrupole_coupling_size_MHz": 0.54, "highest_NQR_line_MHz": 0.153}, "O13": {"Vzz_1e21_V_per_m2": -0.67, "asymmetry": 0.59, "Vzz_axis": "at 22° to its shortest bond (to Nd)", "isotope": "17O", "quadrupole_coupling_size_MHz": 0.415, "highest_NQR_line_MHz": 0.118}, "O14": {"Vzz_1e21_V_per_m2": 1.27, "asymmetry": 0.17, "Vzz_axis": "at 41° to its shortest bond (to Nd)", "isotope": "17O", "quadrupole_coupling_size_MHz": 0.784, "highest_NQR_line_MHz": 0.234}}}, "structure": {"cell": {"a": 13.047, "b": 13.253, "c": 12.348, "beta": 108.51}, "sites": [["Nd", "4g", 0, 0.1902, 0], ["Nd", "8j", 0.0064, 0.1729, 0.3118], ["Nd", "8j", 0.151, 0.3273, 0.5539], ["Nd", "8j", 0.178, 0.3457, 0.2282], ["Nd", "8j", 0.1809, 0.3431, 0.8877], ["P", "4i", 0.1632, 0, 0.8885], ["P", "4i", 0.1674, 0, 0.2655], ["P", "4i", 0.4958, 0, 0.6802], ["O", "4h", 0, 0.2134, 0.5], ["O", "4i", 0.0731, 0, 0.3186], ["O", "4i", 0.2016, 0, 0.7813], ["O", "4i", 0.2642, 0, 0.9959], ["O", "4i", 0.2736, 0, 0.3694], ["O", "4i", 0.3878, 0, 0.7092], ["O", "4i", 0.408, 0, 0.2086], ["O", "8j", 0.0016, 0.2859, 0.1635], ["O", "8j", 0.0025, 0.4041, 0.3885], ["O", "8j", 0.0965, 0.0954, 0.8878], ["O", "8j", 0.1592, 0.0964, 0.1936], ["O", "8j", 0.1618, 0.2441, 0.7222], ["O", "8j", 0.1691, 0.2735, 0.0555], ["O", "8j", 0.1739, 0.2528, 0.3884]], "relaxed_in": "r²SCAN", "starting_structure": "a calculated one from the Materials Project"}, "ground_state": {"method": "r²SCAN", "program": "our DFT code", "energy_above_hull_meV_per_atom": 0, "magnetic_order_without_4f_moments": "none"}, "notes_on_the_results": {"notes": ["In 10²¹ V/m², Vzz comes out as −20.4 (asymmetry 0.49) at Nd1, +12.2 (asymmetry 0.76) at Nd2, +12.0 (asymmetry 0.03) at Nd3, −16.0 (asymmetry 0.52) at Nd4 and +5.92 (asymmetry 0.39) at Nd5. That isn't given as a value, since the 4f electrons are frozen as a round shell, which leaves out their own gradient.", "By Löwdin's projections, O2's p orbital along the axis of Vzz holds 1.56 electrons, and the two across it 1.76 each on average; O5's p orbital along the axis of Vzz holds 1.56 electrons, and the two across it 1.77 each on average; O9's p orbital along the axis of Vzz holds 1.55 electrons, and the two across it 1.77 each on average. These counts move charge from anions to cations, so they compare only between sites with like neighbours, and to about 0.03 electron. In our tests such counts followed large changes of a gradient, but not always those of about 10%.", "The remaining notes are on the crystal's structure and ground state.", "The crystal's relaxation began in space group Cm with 66 atoms in the primitive cell, and ended within 0.03 Å of the higher symmetry of space group C2/m."]}, "run_times": {"this_property": ["Our DFT code, r²SCAN single point with electric field gradients (66 atoms, 45 k-points): 42 s on 16 vCPUs (Intel Xeon).", "Our DFT code, r²SCAN single point (66 atoms, 45 k-points): 95 s on 16 vCPUs (Intel Xeon).", "Together these used 37 vCPU-minutes."]}}